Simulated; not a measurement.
{"formula": "RbCdCl3", "space_group": "Pnma", "property": "point defect", "of": {"defect": "Li on Cd's site"}, "method": {"name": "HSE06 supercell at one k-point, with the atoms held where r²SCAN+rVV10 left them after a search in PBEsol, and corrected for its size", "program": "VASP 6.6.1, with our DFT code for the band gap and the permittivities, and pydefect 0.10.1 for the correction"}, "notes": ["Charges from +1 to −1 were calculated, in a supercell of 60 atoms whose images lie 9.7 Å apart. There, at one mean-value k-point, away from Γ, VASP relaxed twelve defect structures with PBEsol, and then, with r²SCAN+rVV10, the best at each charge that the defect held. A relaxation stops, often at its first step in the second functional, once it is predicted to gain under 4 meV more in the first or 8 meV in the second, and that gain is counted. One that runs out of steps may have up to 50 meV left. The size correction (after Kumagai and Oba) uses a static permittivity of 5.5 to 7.6 by axis.", "This Li has no valence electron left to give once the defect's charge is −1, so at +1 the further holes are on the host's atoms. Only the nearest neighbours are listed, so longer bonds may be left out.", "The remaining notes are on the crystal's structure and ground state.", "The gap of a halide in r²SCAN+rVV10 is typically 25 to 35% too narrow, by our tests."], "caution": "Some of these results are doubtful; see the notes after them.", "values": {"host_band_gap_eV": 5.12, "stable_charges": [1, 0, -1], "transition_levels": [{"charges": "+1/0", "above_valence_band_eV": 0.94, "below_conduction_band_eV": 4.18}, {"charges": "0/-1", "above_valence_band_eV": 1.04, "below_conduction_band_eV": 4.08}]}, "structure": {"cell": {"a": 8.882, "b": 4.017, "c": 14.893}, "sites": [["Rb", "4c", 0.0745, 0.25, 0.1736], ["Cd", "4c", 0.334, 0.25, 0.9434], ["Cl", "4c", 0.2125, 0.25, 0.7909], ["Cl", "4c", 0.331, 0.25, 0.5043], ["Cl", "4c", 0.4737, 0.25, 0.1012]], "relaxed_in": "r²SCAN+rVV10", "starting_structure": "a measured one from the Crystallography Open Database"}, "ground_state": {"method": "r²SCAN+rVV10", "program": "our DFT code", "energy_above_hull_meV_per_atom": 0, "magnetic_order": "none"}, "notes_on_the_results": {"notes": ["VASP then ran HSE06 on three of the defect's structures and on the perfect cell, with the atoms held. Those are the states that were stable in r²SCAN or might become so, and the hybrid hasn't tested any other charge. The valence-band top is the perfect cell's highest level, moved by r²SCAN's step from its k-point to the true top, and the gap of 5.1 eV is HSE06's by our DFT code.", "As the Fermi level rises through the gap, the defect's charge goes from +1 to 0, then −1. (+1/0) lies 0.94 eV above the valence-band top and 4.18 eV below the conduction-band bottom. (0/−1) lies 1.04 eV above the valence-band top and 4.08 eV below the conduction-band bottom.", "Counting from the valence-band top, the study from r²SCAN+rVV10's energies, in the same gap, has (+1/0) at 0.59 eV; (0/−1) at 1.03 eV.", "At a charge of −1, it has 5 Cl at 2.38 to 2.78 Å, where Cd had 6 Cl at 2.52 to 2.72 Å (of which 1 Cl is now 2.95 Å away). At a charge of 0, with one unpaired electron and 98% of the atoms' spin on two Cl, it has 5 Cl at 2.41 to 2.69 Å, where Cd had 6 Cl at 2.52 to 2.72 Å (of which 1 Cl is now 3.18 Å away), and lies 0.5 Å off the site. At a charge of +1, it has 5 Cl at 2.29 to 2.81 Å, where Cd had 6 Cl at 2.52 to 2.72 Å (of which 1 Cl is now 3.04 Å away), and lies 0.8 Å off the site, and 2 Cl atoms have moved 0.9 Å off their sites, and two Cl have formed a bond of 1.99 Å.", "The charge 0 is stable by only 0.05 eV, which is within this method's error, so it may not be stable at all. In the study in r²SCAN, the last hole at a charge of +1 is bound hardly more deeply, if at all, than one that traps itself in the perfect crystal, which gains 0.77 eV with its self-interaction avoided. So it may belong or pass to the host, and that charge may not be stable. HSE06 often makes so wide a gap too narrow, by a few tenths of an eV or, in the widest, by over 2 eV, so levels may lie further from one edge or both than is given, and one just inside the true gap may be missed.", "The remaining notes are on the crystal's structure and ground state.", "Learned potentials relaxed some other structures of this formula and put them higher, and DFT didn't calculate them, so one may still be lower."], "on_the_method": {"known_error": "Only two deep acceptors' levels were checked, which were 0.06 and 0.13 eV deeper than measured."}}, "run_times": {"this_property": ["Our DFT code, r²SCAN single point, 2 runs (20 atoms): 18 s (20 k-points) and 30 s (84 k-points) on 4 vCPUs (AMD EPYC).", "Our DFT code, r²SCAN single point with band energies, 2 runs (20 atoms, 20 k-points): 10 s (bands at 22 k-points) and 18 s (bands at 61 k-points) on 16 vCPUs (AMD EPYC).", "Our DFT code, HSE06 single point with band energies (20 atoms, 18 k-points, bands at 2 k-points): 2.5 min on 16 vCPUs (AMD EPYC).", "Our DFT code, r²SCAN single point with band energies (20 atoms, 32 k-points, bands at 4 k-points): 23 s on 4 vCPUs (AMD EPYC).", "Our DFT code, r²SCAN DFPT Γ-point phonons, permittivity and Born charges with their ground state (20 atoms, 20 k-points, further k-points of its own for the field's response): 61 s on 16 vCPUs (AMD EPYC).", "pydefect, finite-size charge corrections, 13 runs: 2 to 3 s each on 4 vCPUs, summing to 34 s.", "Its runs, timed or not, include those on the perfect crystal, and the semilocal search for the defect's structures."]}}